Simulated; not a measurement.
{"formula": "Rb2NaPu3O12", "space_group": "R-3m", "property": "electric field gradients and quadrupole couplings", "method": {"name": "r²SCAN+U (U = 1 eV on Pu)", "program": "dft", "known_error": "In our tests on 74 crystals, none a known magnet or with a U, 83 quadrupole couplings lay typically 10% from the measured ones, but small ones can be far off, and in four salts with nearly degenerate d orbitals Fe's Mössbauer splittings were mostly 1.6 to 3 times too large."}, "notes": ["The gradients are for atoms at rest. Vzz is the tensor's principal value of largest size. A coupling is the size of eQVzz/h, for the isotope's tabulated quadrupole moment Q (Stone, IAEA, INDC(NDS)-0833, 2021). A site's number counts its element's sites in the structure's order.", "Spin–orbit coupling is left out, which can move the gradients at and beside Pu. In our tests it moved some heavy elements' by next to nothing, and Bi's in Bi₂Se₃ by over half.", "The remaining notes are on the crystal's structure and ground state.", "With spin–orbit coupling a gap in r²SCAN+U is usually too narrow, so it needn't be nearer the real one than the gap without.", "r²SCAN+U can choose the wrong magnetic order, or give one to a crystal that really has none."], "caution": "Some of these results are doubtful; see the notes after them.", "values": {"sites": {"Rb": {"Vzz_1e21_V_per_m2": 0.93, "asymmetry": 0.0, "isotope": "87Rb", "quadrupole_coupling_size_MHz": 2.99, "highest_NQR_line_MHz": 1.49}, "Na": {"Vzz_1e21_V_per_m2": 0.94, "asymmetry": 0.0, "Vzz_axis": "along c", "isotope": "23Na", "quadrupole_coupling_size_MHz": 2.37, "highest_NQR_line_MHz": 1.18}, "Pu": {"Vzz_1e21_V_per_m2": null}, "O1": {"Vzz_1e21_V_per_m2": 5.61, "asymmetry": 0.94, "isotope": "17O", "quadrupole_coupling_size_MHz": 3.47, "highest_NQR_line_MHz": 0.928}, "O2": {"Vzz_1e21_V_per_m2": 5.23, "asymmetry": 0.11, "isotope": "17O", "quadrupole_coupling_size_MHz": 3.23, "highest_NQR_line_MHz": 0.968}}}, "structure": {"cell": {"a": 7.979, "c": 17.28}, "sites": [["Rb", "6c", 0, 0, 0.3823], ["Na", "3a", 0, 0, 0], ["Pu", "9d", 0.5, 0, 0.5], ["O", "18h", 0.1283, 0.8717, 0.1778], ["O", "18h", 0.1515, 0.8485, 0.9367]], "relaxed_in": "r²SCAN+U (U = 1 eV on Pu)", "starting_structure": "a calculated one from the Alexandria database"}, "ground_state": {"method": "r²SCAN+U", "program": "dft", "energy_above_hull_meV_per_atom": 77, "magnetic_order": "ferrimagnetic", "kind_of_order_is_decided_in_this_method": false}, "notes_on_the_results": {"notes": ["In 10²¹ V/m², Vzz comes out as +124 (asymmetry 0.20) at Pu. That isn't given as a value, since the f shell may be partly filled, and this calculation can't be relied on for which of its orbitals are filled.", "The gradients are those of the magnetic state, whose order, uneven filling of the orbitals or slight distortion can give a site a gradient or an asymmetry that the structure's symmetry forbids. Where it makes a site's atoms differ, the largest is given. Vzz runs from −5.29 to +5.61 at O1. An NQR line leaves out the hyperfine field of that order, which would split it.", "Where the asymmetry is near 1, Vzz's sign and axis say little.", "The remaining notes are on the crystal's structure and ground state.", "The ground state's moments on plutonium are the spins alone, without the orbital moments that spin–orbit coupling brings. The real moments on plutonium, and their order, may be quite different, or they may vanish.", "The magnetic order is undecided, since the lowest states are too close to rank with confidence.", "The electrons with a U may settle in several states, and this is the lowest that a search found in this cell."]}, "run_times": {"this_property": ["r²SCAN+U single point with electric field gradients (18 atoms, 196 k-points, spin-polarised): 37 s on 16 vCPUs (AMD EPYC)."]}}